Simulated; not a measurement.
{"formula": "GaV2O5", "space_group": "C2/c", "property": "relaxed structure and formation energy", "method": {"name": "r²SCAN+U (U = 1 eV on V)", "program": "dft", "known_error": "On oxides and halides with a U in our tests, it missed measured formation enthalpies by 0.03 eV per atom and volumes by 1% on average. Its competing phases and elements may have used any of our builds. Put on one zero, their energies agreed within 0.13 meV per atom in nine of ten, but about one magnetic run in fifty ended in another state."}, "notes": ["A learned potential took the relaxation's first steps, and DFT finished it. No distortion of lower symmetry was looked for, except any that an order of spins or orbitals brings, so the crystal may be unstable against one.", "The hull is built from a list of measured and predicted phases of these elements, in the same method. Most of those were relaxed by a learned potential and then loosely by DFT, which in a few left the potential's cell as it was.", "The energies of the metals with a U, and of O₂, F₂ and Cl₂, each have a shift that is fitted to measured formation enthalpies.", "A label such as V1 counts that element's sites, in the structure's order.", "The formation energy is relative to α-Ga, V's fitted energy and O₂'s fitted energy.", "In our tests on oxides, the gap in r²SCAN with a U missed measured ones by 0.5 eV on average, and was about as often too wide as too narrow.", "r²SCAN+U can choose the wrong magnetic order, or give one to a crystal that really has none."], "caution": "Some of these results are doubtful; see the notes after them.", "structure": {"cell": {"a": 7.597, "b": 7.853, "c": 7.428, "beta": 121.1}, "sites": [["Ga", "4e", 0, 0.3705, 0.25], ["V", "4a", 0, 0, 0], ["V", "4c", 0.25, 0.25, 0], ["O", "4e", 0, 0.8911, 0.25], ["O", "8f", 0.0363, 0.2452, 0.0691], ["O", "8f", 0.2189, 0.488, 0.8883]], "relaxed_in": "r²SCAN+U (U = 1 eV on V)", "before_relaxation": {"source": "a calculated one from the Alexandria database", "space_group": "C2/c", "cell": {"a": 8.009, "b": 7.743, "c": 7.593, "beta": 121.6}, "sites": [["Ga", "4e", 0, 0.3747, 0.25], ["V", "4a", 0, 0, 0], ["V", "4c", 0.25, 0.25, 0], ["O", "4e", 0, 0.8849, 0.25], ["O", "8f", 0.0437, 0.2321, 0.0852], ["O", "8f", 0.2141, 0.4892, 0.8994]]}}, "values": {"formation_energy_eV_per_atom": -2.29, "energy_above_hull_meV_per_atom": 112, "band_gap_eV": 0.76, "gap_is_direct": false, "least_direct_gap_eV": 0.84, "density_g_per_cm3": 4.4, "volume_Å3_per_atom": 11.86, "magnetic_order": "antiferromagnetic", "kind_of_order_is_decided_in_this_method": true, "net_moment_μB_per_formula_unit": 0.0, "dimensions_of_bonding": 3, "is_polar": false, "nearest_neighbours_Å": {"Ga–O": 1.8, "V–O": 1.85}, "neighbours": {"Ga": "4 O (2 at 1.80 and 2 at 1.81 Å) [GaO₄ tetrahedron, angles 104 to 114°]", "V1": "6 O (2 at 1.85, 2 at 1.98 and 2 at 2.04 Å) [VO₆ octahedron, uneven bonds, angles 76 to 104°]", "V2": "6 O (2 at 1.94, 2 at 2.01 and 2 at 2.15 Å) [VO₆ octahedron, uneven bonds, angles 74 to 106°]", "O1": "4 V (2 at 2.04 and 2 at 2.15 Å)", "O2": "1 Ga at 1.80 Å and 2 V at 1.94 and 1.98 Å", "O3": "1 Ga at 1.81 Å and 2 V at 1.85 and 2.01 Å"}, "shortest_distances_of_other_pairs_Å": {"V–V": 2.73, "Ga–V": 3.4}, "lowest_mixture_of_other_formulas": [{"formula": "V5O9", "space_group": "P-1", "share_of_atoms": 0.438, "formation_energy_eV_per_atom": -2.498}, {"formula": "Ga2O3", "space_group": "C2/m", "share_of_atoms": 0.312, "formation_energy_eV_per_atom": -2.176, "structure_is_from": "the Materials Project"}, {"formula": "V3O5", "space_group": "P-1", "share_of_atoms": 0.25, "formation_energy_eV_per_atom": -2.519, "structure_is_from": "the Materials Project"}], "energy_above_that_mixture_meV_per_atom": 112}, "notes_on_the_results": {"notes": ["Through its 4 O, Ga shares corners with 8 V. Through its 6 O, each V shares faces with 2 V, and corners with 4 Ga and 4 V (V–O–V 118 to 131°).", "Without a learned potential's first steps, DFT ends in a similar structure, which isn't clearly lower.", "Another structure of this formula, one from the Materials Project in space group P-1, lies 111 meV per atom below the crystal. That structure has a formation energy of −2.402 eV per atom and 10.3 Å³ per atom, and is listed with 48 atoms in its primitive cell. On its own mesh of k-points, that structure's gap is 0.2 eV in r²SCAN+U (a full calculation may find another magnetic order, and a gap that differs by about 1 eV).", "Occupations of the d shells' natural orbitals, out of 1 for each spin, with U = 1 eV on V: V1, majority 0.97, 0.36, 0.31, 0.27, 0.24 and minority 0.31, 0.28, 0.16, 0.15, 0.08; V2, majority 0.97, 0.87, 0.29, 0.24, 0.16 and minority 0.24, 0.20, 0.10, 0.08, 0.06.", "The electrons with a U may settle in several states, and this is the lowest that a search found in this cell.", "The band gap is indirect, from the zone-boundary point k = (0, 1, 0) to the zone-boundary point k = (0.5, 0.5, 0). The least direct gap lies at the zone-boundary point k = (0.5, 0.5, 0). Here k is in the reciprocal axes of the conventional cell."]}, "run_times": {"relaxation_and_ground_state": ["The learned potential PET-OMat, first guess at the structure, which DFT may not use (16 atoms): 10 s on 4 vCPUs (AMD EPYC).", "r²SCAN+U single point, 10 runs (16 atoms): from 10 s (100 k-points, light settings) to 19 s (45 k-points, spin-polarised) on 4 vCPUs (AMD EPYC), summing to 2.5 min.", "r²SCAN+U single point, 36 runs (spin-polarised): from 8 s (16 atoms, 100 k-points, light settings) to 32 s (16 atoms, 256 k-points) on 16 vCPUs, summing to 10 min.", "r²SCAN+U search for the lowest filling of the orbitals, 4 runs (16 atoms, 18 k-points, spin-polarised, light settings): 18 s to 1.8 min each on 4 vCPUs (AMD EPYC), summing to 4.0 min.", "r²SCAN+U relaxation, 9 runs (spin-polarised): from 21 s (16 atoms, 45 k-points, 11 steps) to 77 s (32 atoms, 48 k-points, 12 steps) on 16 vCPUs (AMD EPYC), summing to 6.3 min.", "r²SCAN+U single point with band energies, 2 runs (16 atoms, 200 k-points, spin-polarised): 21 s (bands at 22 k-points) and 34 s (bands at 307 k-points) on 16 vCPUs (AMD EPYC).", "Together these used 5.2 vCPU-hours."]}}